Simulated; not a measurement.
{"material": "amorphous Zn₅₀Ga₃₃In₁₇ oxide", "family": "amorphous oxide semiconductors", "design": {"base": "Zn", "second": "In", "second_percent": 17, "third": "Ga", "third_percent": 33, "fourth": null, "fourth_percent": 0}, "nominal_atomic_percent": {"Ga": 14.67, "In": 7.56, "O": 55.56, "Zn": 22.22}, "method": "The learned potential PET-MAD-S 1.6 cooled 6 melts of about 99 atoms (starting temperature 3000 to 3200 K) at 66 to 70 K/ps, with its pressure corrected to DFT's, to 45% of their starting temperature, and then to 300 K in a few ps. r²SCAN+rVV10 then relaxed each glass's atoms and volume at 0 K. Springs kept the hot anions from pairing. So fast a quench leaves more disorder than a real glass has, and the composition may really crystallise or unmix. VASP then calculated the cells in r²SCAN+rVV10 at one k-point, without spin. A cell counts as relaxed if no force is over 0.15 eV/Å. A learned potential proposes how the ions follow a strain or a field, and directions in which it slides are pinned. That can leave one cell's modulus a fifth too high. The moduli are Voigt's averages, an upper bound. Neighbours are counted within 1.32 times the cation's usual distance to its three nearest anions, and their means are over the cations. The mean bond length averages each kind of bond's median. The formation energy is from the elements' crystals and molecules, whose runs had their own cutoff and k-meshes, with no correction. The electrons' responses are plain r²SCAN's. ε∞ is from our DFT code, by perturbation theory on a 3×3×3 mesh, with the cells as VASP had relaxed them. The ions' part of κ is VASP's, with Born charges from a finite field at one k-point. The spectrum is VASP's, of independent electrons on a 3×3×3 mesh, with the empty bands raised by HSE06's shift. Tauc's line is fitted where α is 30,000 to 200,000 per cm, and no gap is given where it ends well below the cells' lowest transitions. The index is at 633 nm, from our DFT code's ε∞, with that spectrum's dispersion.", "check_against_measurements": {"summary": "Against measurements on dense films and bulk glasses of oxides and oxynitrides, this method's mean error, and its root-mean-square error in a change, were: density 1% low and 5% (45 cases); Young's modulus 18% low and 21% (29 cases); index 1% high and 3% (34 cases); dielectric constant κ 3% low and 37% (76 cases); Tauc gap 13% low and 23% (31 cases, and 1 with no value). Over amorphous materials of all sorts, they were 1% high and 2% for 50 bond lengths, and 1% high and 13% for 53 coordination numbers. No formation energy or thermal conductivity was compared. Those cases had ε∞ from VASP's finite field at one k-point, so the index and κ with our DFT code's ε∞ haven't been compared with measurements.", "properties": {"density": {"bar": "met", "least_change_taken_as_resolved": "12%"}, "Young's modulus": {"bar": "missed, with an error in a change of 21% (23% among films), against a bar of 11% and 64% for predicting no change", "least_change_taken_as_resolved": "26%"}, "refractive index": {"bar": "missed, with an error in a change of 4.1% among films, against a bar of 3.5% and 19% for predicting no change", "least_change_taken_as_resolved": "7%"}, "dielectric constant κ": {"bar": "missed, with an error in a change of 37% (45% among films), against a bar of 15% and 90% for predicting no change", "least_change_taken_as_resolved": "57%"}, "mean bond length": {"bar": "missed, with an error in a change of 2.7% among films, against a bar of 2% and 22% for predicting no change", "least_change_taken_as_resolved": "4%"}, "mean coordination number": {"bar": "missed, with an error in a change of 13% (15% among films), against a bar of 10% and 69% for predicting no change", "least_change_taken_as_resolved": "17%"}}}, "density_g_per_cm3": {"mean": 5.658, "standard_error": 0.072, "cells": 5}, "youngs_modulus_gpa": {"mean": 98.85, "standard_error": 1.905, "cells": 5}, "refractive_index": {"mean": 2.053, "standard_error": 0.017, "cells": 3}, "static_dielectric_constant": {"mean": 13.182, "standard_error": 1.007, "cells": 3}, "mean_coordination": {"mean": 4.564, "standard_error": 0.048, "cells": 5}, "mean_bond_length_angstrom": {"mean": 1.992, "standard_error": 0.004, "cells": 5}, "formation_energy_ev_per_atom": {"mean": -1.752, "standard_error": 0.004, "cells": 5}, "reuss_lower_bound_on_youngs_modulus_gpa": 88.17, "neighbours": {"Ga": {"O": {"number": 4.452, "median_distance_angstrom": 1.884}}, "In": {"O": {"number": 5.568, "median_distance_angstrom": 2.161}}, "O": {"Ga": {"number": 1.182, "median_distance_angstrom": 1.884}, "In": {"number": 0.749, "median_distance_angstrom": 2.161}, "Zn": {"number": 1.72, "median_distance_angstrom": 1.994}}, "Zn": {"O": {"number": 4.3, "median_distance_angstrom": 1.994}}}, "notes_on_the_results": {"remarks": ["Cell 4 gave no relaxation. The relaxation stalled.", "HSE06's highest filled and lowest empty levels at Γ, which may be a defect's, lie 2.73, 2.77, 2.56 eV apart in the cells. It puts the six levels on each side of the gap 1.25 eV further apart, on average, than r²SCAN does.", "No Tauc gap is given, since the fitted line ends below the cells' lowest transitions.", "The cells' own indices are 2.056, 2.080, 2.023, and those cells' mean density is 5.692 g/cm³."]}, "run_times": ["r²SCAN response to a field in our DFT code, 3 runs (99 atoms): 27 to 31 s each on one H100."]}